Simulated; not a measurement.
{"formula": "NiAlGe", "space_group": "P4/nmm", "property": "plasma frequency and Fermi velocity", "method": {"name": "r²SCAN", "program": "The DFT code and BoltzTraP2 26.3.1", "known_error": "In our tests on 28 metals, its plasma frequencies missed the measured ones by 13% in the median and were mostly too high, most of all in the magnets Fe and FeSn, at 1.7 and 2.6 times the measured."}, "notes": ["BoltzTraP2 interpolated the bands from 224 irreducible k-points. The sums over the Fermi surface are at 300 K, without spin–orbit coupling. The plasma frequency is Drude's, unscreened. All electrons are taken to have one mean free path λ, which isn't calculated. Correlations that make electrons heavier are left out."], "caution": "The crystal's structure or ground state is in some doubt; see the notes after the results.", "structure": {"origin_choice": 2, "cell": {"a": 3.947, "c": 5.498}, "sites": [["Ni", "2a", 0.75, 0.25, 0], ["Al", "2c", 0.25, 0.25, 0.2738], ["Ge", "2c", 0.25, 0.25, 0.7311]], "relaxed_in": "r²SCAN", "starting_structure": "a calculated one from the Alexandria database"}, "values": {"plasma_frequency_eV": 5.23, "rms_fermi_velocity_1e5_m_per_s": 6.79, "resistivity_times_mean_free_path_1e-16_ohm_m2": 12.4, "lowest_plasma_frequency_eV": 4.04, "highest_plasma_frequency_eV": 5.73, "resistivity_times_mean_free_path_along_best_axis_1e-16_ohm_m2": 10.6, "resistivity_times_mean_free_path_along_worst_axis_1e-16_ohm_m2": 19.4}, "ground_state": {"method": "r²SCAN", "program": "dft", "energy_above_hull_meV_per_atom": 113, "magnetic_order": "none"}, "notes_on_the_results": {"notes": ["The plasma frequency is 5.73 eV in the ab plane and 4.04 along c, with a root mean square of 5.23. On their own k-mesh, these sums have 0.32 states per eV and atom at the Fermi level.", "The resistivity times λ is 10.6 × 10⁻¹⁶ Ω m² in the ab plane and 19.4 along c, with a harmonic mean of 12.4.", "The remaining notes are on the crystal's structure and ground state.", "Another structure of this formula, one from the Materials Project in space group F-43m, lies 84 meV per atom below the crystal."]}, "run_times": {"this_property": ["r²SCAN single point with band energies, 3 runs (6 atoms, 490 k-points): from 11 s (bands at 100 k-points) to 14 s (bands at 320 k-points) on 4 vCPUs (Intel Xeon), summing to 36 s.", "BoltzTraP2, band interpolation and Boltzmann transport, 2 runs (6 atoms, 4 bands): 6 s (224 irreducible k-points) and 8 s (100 irreducible k-points) on 4 vCPUs (AMD EPYC).", "Together these used 3.3 vCPU-minutes."]}}